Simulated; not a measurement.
{"formula": "Y2TaRu3", "space_group": "Cmmm", "property": "relaxed structure and formation energy", "method": {"name": "r²SCAN", "program": "dft", "known_error": "On alloys and other crystals with few anions or none in our tests, it missed measured formation enthalpies by 0.05 eV per atom and volumes by 1.5% on average. Its competing phases and elements may have used any of our builds. Put on one zero, their energies agreed within 0.13 meV per atom in nine of ten, but about one magnetic run in fifty ended in another state."}, "notes": ["A learned potential took the relaxation's first steps, and DFT finished it. No distortion of lower symmetry was looked for, except any that an order of spins or orbitals brings, so the crystal may be unstable against one.", "The values with spin–orbit coupling rest on a further run, with no atom moved. All the others leave it out.", "The hull is built from a list of measured and predicted phases of these elements, in the same method. Most of those were relaxed by a learned potential and then loosely by DFT, which in a few left the potential's cell as it was.", "In our tests the cohesive energies of 22 transition metals missed by 0.4 eV per atom on average, and a compound carries its elements' errors in proportion.", "The states at the Fermi level are averaged over about 0.1 eV.", "A label such as Y1 counts that element's sites, in the structure's order.", "The formation energy is relative to hcp Y (ferromagnetic in r²SCAN, unlike the real metal; the moments lower that metal by about 40 meV per Y atom), bcc Ta and hcp Ru.", "Our list of phases has no other structure of this formula, so none was compared."], "values": {"formation_energy_eV_per_atom": -0.416, "energy_above_hull_meV_per_atom": 0, "cohesive_energy_eV_per_atom": 6.26, "band_gap_eV": 0.0, "states_at_fermi_level_per_eV_per_atom": 0.28, "unenhanced_sommerfeld_coefficient_mJ_per_K2_per_mol_of_atoms": 0.66, "density_g_per_cm3": 10.09, "volume_Å3_per_atom": 18.16, "magnetic_order": "none", "formation_energy_with_spin_orbit_eV_per_atom": -0.417, "band_gap_with_spin_orbit_eV": 0.0, "states_at_fermi_level_with_spin_orbit_per_eV_per_atom": 0.28, "dimensions_of_bonding": 3, "is_polar": false, "nearest_neighbours_Å": {"Ta–Ru": 2.66, "Y–Ru": 2.79}, "neighbours": {"Y1": "8 Ru (4 at 2.95 and 4 at 3.06 Å) and 6 Y (4 at 3.28 and 2 at 3.36 Å)", "Y2": "8 Ru (4 at 2.79 and 4 at 2.85 Å), 4 Ta at 3.31 Å and 2 Y at 3.36 Å", "Y3": "8 Ru (2 at 2.91, 2 at 2.94 and 4 at 2.98 Å), 4 Y (2 at 3.28 and 2 at 3.30 Å) and 2 Ta at 3.36 Å", "Ta": "8 Ru (2 at 2.66, 4 at 2.77 and 2 at 2.81 Å), 2 Ta at 3.25 Å and 4 Y (2 at 3.31 and 2 at 3.36 Å)", "Ru1": "6 Y (2 at 2.79, 2 at 2.94 and 2 at 2.95 Å), 2 Ta at 2.81 Å and 5 Ru (1 at 3.09 and 4 at 3.36 Å)", "Ru2": "3 Ta (1 at 2.66 and 2 at 2.77 Å), 5 Y at 2.85 to 3.06 Å and 5 Ru (1 at 3.00, 2 at 3.15 and 2 at 3.36 Å)"}, "lowest_mixture_of_other_formulas": [{"formula": "YTaRu2", "space_group": "P4/mmm", "share_of_atoms": 0.667, "formation_energy_eV_per_atom": -0.458, "structure_is_from": "OQMD"}, {"formula": "Y3Ru2", "space_group": "I4/mmm", "share_of_atoms": 0.208, "formation_energy_eV_per_atom": -0.331, "structure_is_by_analogy": true}, {"formula": "YRu2", "space_group": "P6_3/mmc", "share_of_atoms": 0.125, "formation_energy_eV_per_atom": -0.314, "structure_is_from": "the Materials Project"}], "energy_above_that_mixture_meV_per_atom": -2}, "structure": {"cell": {"a": 4.65, "b": 13.951, "c": 6.72}, "sites": [["Y", "2a", 0, 0, 0], ["Y", "2d", 0, 0, 0.5], ["Y", "4i", 0, 0.3341, 0], ["Ta", "4j", 0, 0.3315, 0.5], ["Ru", "4l", 0, 0.5, 0.27], ["Ru", "8n", 0, 0.1738, 0.2767]], "relaxed_in": "r²SCAN", "before_relaxation": {"source": "a guess, made by putting other elements into another crystal's structure, and relaxing or resizing it with learned potentials", "space_group": "Cmmm", "cell": {"a": 4.671, "b": 14, "c": 6.736}, "sites": [["Y", "2a", 0, 0, 0], ["Y", "2d", 0, 0, 0.5], ["Y", "4i", 0, 0.3335, 0], ["Ta", "4j", 0, 0.3321, 0.5], ["Ru", "4l", 0, 0.5, 0.266], ["Ru", "8n", 0, 0.1742, 0.2762]]}}, "notes_on_the_results": {"notes": ["The relaxed crystal is itself among the listed phases, one built by analogy with a form of Er₂TaRu₃.", "No lower state came from starting with parallel spins.", "Its electrons could fill whole bands, but these overlap the next by at least 1.43 eV."]}, "run_times": {"relaxation_and_ground_state": ["The learned potential PET-MAD, first guess at the structure, which DFT may not use (12 atoms): 11 s on 4 vCPUs (AMD EPYC).", "r²SCAN single point, 4 runs (12 atoms): from 13 s (144 k-points, light settings) to 25 s (144 k-points, spin-polarised, light settings) on 4 vCPUs (AMD EPYC), summing to 83 s.", "r²SCAN single point (12 atoms, 432 k-points): 8 s on 16 vCPUs (AMD EPYC).", "r²SCAN relaxation, 2 runs (12 atoms): 11 s (200 k-points, 5 steps) and 18 s (432 k-points, 4 steps) on 16 vCPUs (AMD EPYC).", "r²SCAN single point with band energies (12 atoms, 192 k-points, bands at 188 k-points): 15 s on 16 vCPUs (AMD EPYC).", "r²SCAN single point with density of states (12 atoms, 135 k-points, 1,080-point k-mesh for the density of states): 10 s on 16 vCPUs (AMD EPYC).", "r²SCAN+SOC single point with density of states (12 atoms, 135 k-points, 1,080-point k-mesh for the density of states): 40 s on 16 vCPUs (AMD EPYC).", "Together these used 33 vCPU-minutes."]}}